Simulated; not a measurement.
{"formula": "YPt2In", "space_group": "P6_3/mmc", "property": "phonon-limited electrical resistivity", "method": {"name": "Harmonic phonons and their coupling to the electrons by linear response in PBEsol, with spin–orbit coupling, and then the Boltzmann equation, whose result our own script scales to the converged plasma energy", "program": "dft", "known_error": "In our tests on 16 heavy metals it gave 0.6 to 1.3 times the measured resistivities, and typically 0.85 times."}, "notes": ["The mesh of phonons stands for a supercell 14 Å wide. The electrons' smearing of 0.4 eV, with which the phonons were calculated, can hide a weak charge-density wave. For the sums over the Fermi surface, the phonons and their coupling were interpolated onto a much denser mesh.", "The resistivity that is given without an axis is the inverse of the conductivity's mean over directions, the mean free path is a mean too, and the plasma energy a root mean square.", "The wire is a square one along the best of three directions at right angles, whose walls scatter every electron diffusely. Wires in other directions may differ: in our two tests on cubic metals, they gave up to 7% more in NiAl, and about twice as much in ReO₃.", "In our tests on 19 superconductors, which were without spin–orbit coupling, λ in PBEsol missed the value inferred from experiment by a factor of 1.4 on average.", "It's in PBEsol since the DFT code's linear response in r²SCAN doesn't take spin–orbit coupling."], "caution": "Some of these results are doubtful; see the notes after them.", "structure": {"cell": {"a": 4.548, "c": 9.015}, "sites": [["Y", "2c", "1/3", "2/3", 0.25], ["Pt", "4f", "1/3", "2/3", 0.591], ["In", "2a", 0, 0, 0]], "relaxed_in": "r²SCAN", "starting_structure": "a calculated one from the Materials Project"}, "values": {"resistivity_300K_microohm_cm": 26, "resistivity_by_axis_300K_microohm_cm": {"a": 24, "c": 35}, "resistivity_rise_300K_percent_per_K": 0.35, "resistivity_77K_microohm_cm": 5.3, "resistivity_of_8nm_wire_along_best_of_three_axes_300K_microohm_cm": 38, "current_weighted_mean_free_path_300K_nm": 6.3, "drude_lifetime_300K_fs": 9.7, "electronic_thermal_conductivity_by_wiedemann_franz_300K_W_per_m_K": 28, "plasma_energy_eV": 4.4, "plasma_energy_by_axis_eV": {"a": 4.6, "c": 3.8}, "root_mean_square_fermi_speed_1e6_m_per_s": 0.47, "states_of_both_spins_at_fermi_level_per_eV_per_atom": 0.64, "electron_phonon_coupling_lambda": 0.43, "transport_electron_phonon_coupling": 0.45, "phonon_energy_below_which_half_of_the_transport_coupling_lies_meV": 11, "phonon_energy_below_which_half_of_the_resistivity_at_77K_lies_meV": 10}, "ground_state": {"method": "r²SCAN", "program": "dft", "energy_above_hull_meV_per_atom": 0, "magnetic_order": "none"}, "notes_on_the_results": {"notes": ["The values aren't for the structure given, but for the one to which it relaxes again in PBEsol without spin–orbit coupling, where its volume is 2.3% smaller.", "The density of states is averaged over much less than 0.1 eV, and a mean over that range differs from it.", "In μΩ cm, the resistivity is 1207 times the transport coupling, λ_tr, over the square of the plasma energy in eV, times 0.98 for how fully 300 K excites the phonons, and times 0.95 for the rest: the current favours the states that scatter least, and the bands change within kT of the Fermi level. The rise with temperature and the value at 77 K are by Ziman's formula, which at 77 K lay 10 to 80% above the full Boltzmann equation in our tests.", "The mean free path isn't scaled to the converged plasma energy, and its convergence with the mesh for the Fermi surface wasn't checked. With an eighth of the points on the mesh for the Fermi surface, the resistivity comes out within 1%, and changes by up to 4% along single directions, and the wire's differs by 4%. The full mesh's density of states is within 3% of the converged one. The phonons' own mesh wasn't refined. At q = (0.5, 0, 0) and q = (0.5, 0, 0.5) in the reciprocal axes of the cell that is given, where a distortion would double the primitive cell, the phonons are merely interpolated, so an instability there could be missed."]}, "run_times": {"this_property": ["PBEsol single point, 2 runs (8 atoms): 5 s (75 k-points) and 8 s (726 k-points) on 4 vCPUs (AMD EPYC).", "PBEsol relaxation (8 atoms, 256 k-points, 5 steps): 12 s on 4 vCPUs (AMD EPYC).", "PBEsol+SOC DFPT electron–phonon coupling with its ground state, Boltzmann resistivity and Eliashberg equations (8 atoms, 144 k-points, 18-point q-mesh, 3,888-point fine k- and q-mesh): 1.8 h on 60 vCPUs (AMD EPYC).", "Together these used 108 vCPU-hours."]}}